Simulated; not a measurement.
{"fragment": "AlH2(N(CH3)3)", "formula": "AlC3H11N", "face": "Ir(111)", "about": "Part of a network of reactions for the thermal atomic layer deposition of Ir on itself. The slab was cut from the crystal at rev-vdW-DF2's lattice (a = 3.859 Å), and is 11.1 Å thick, with its lowest 67% of atoms held. In rev-vdW-DF2's tests of this slab with Cl, CO and an adatom, a finer k-mesh than the energies' moved an energy of adsorption by up to 0.02 eV (1.0%), a wider cell (where the site was the same) by 0.05 eV (2.3%), and more held layers by 0.06 eV (2.9%), where the percentages are of those energies' mean size.", "method": "Plane-wave PAW DFT. rev-vdW-DF2 made the structures and vibrations, from starts that learned potentials proposed, and r²SCAN+rVV10, optB88-vdW and RPBE are single points on those structures. optB88-vdW is close kin to rev-vdW-DF2, so their agreement shows little, and RPBE has no dispersion, so it binds large fragments too weakly. A star marks what is adsorbed. Each fragment is alone in its cell on a clean face, where a film that grows is crowded and rough. Energies are electronic, with no zero-point energy unless they say so. The slab is Ir96, with its lowest 64 atoms held, in a cell of 1.03 nm² by 30 Å, with a dipole correction. Its k-mesh is 2×2 shifted for structures and 3×3 shifted for energies, which are extrapolated from a Gaussian smearing of 0.2 eV. Each energy had a search for lower electronic states. rev-vdW-DF2's also tested for a magnet, and the other methods have spin only where it found one. Free molecules and solids were relaxed in rev-vdW-DF2 too, in cells and meshes of their own, and each method has one cutoff for them and the slab. Atoms count as bonded within 1.22 times the sum of their covalent radii plus 0.1 Å, and hollows of different stacking aren't told apart. Wavenumbers are with the slab held still, so by the reduced mass the stretch of a bond to one of its atoms is too low, by up to about half where that atom is much the lighter.", "search": "The learned potential PET-MAD relaxed 112 starts, which were made by docking it at random sites. It then tried 96 changes to the lowest. Another learned potential relaxed 144 more starts. DFT relaxed 3 of the proposed structures.", "known_errors": ["Against 9 binding energies of H, O and small molecules on Ru, Rh and Ir, derived from measurements, the mean absolute error was 0.33 eV (29% of the mean size) in rev-vdW-DF2, 0.49 (43%) in r²SCAN+rVV10, 0.33 (29%) in optB88-vdW and 0.29 (25%) in RPBE. In rev-vdW-DF2, all of them were too strong. RPBE's error is mostly that of NH₃ and two alkanes, which it binds too weakly or not at all. In rev-vdW-DF2, 7 differences between them of over 0.2 eV (0.61 on average) were 25% off, and 100% had the right sign. So rev-vdW-DF2 missed our pass mark (0.2 eV and 25%, with differences under 50% off and 85% right in sign). Trends between faces are barely tested. No measured case had a halogen, a precursor or a large ligand, or was on Mo or a compound.", "In all 26 whole reactions that were checked against tabulated enthalpies (of metal halides, carbonyls and RuO₄), all four methods put the way from the gaseous precursor to the film too far uphill, by a mean 1.6 to 1.9 eV a molecule (47% to 57% of the mean size). Their spread doesn't show this error, and how it's shared among the steps is unknown.", "A random 75 early fragments were searched again, about three times as hard and from another seed. In rev-vdW-DF2 that found a state over 0.1 eV lower (3% of a mean formation energy) in 6 of them, by at most 0.8 eV. The larger ones among them had had about 50 to 65 starts on PET-MAD, where later ones have 112."], "first_starts_that_became_something_else_on_PET-MAD": {"AlH(N(CH3)3)* + H*": 24, "Al(N(CH3)3)* + 2 H*": 21}, "formation_energy_eV": {"reaction": "Al(solid) + 3 CH4(g) + NH3(g) → AlH2(N(CH3)3)* + 2 H2(g)", "rev-vdW-DF2": -1.46, "r²SCAN+rVV10": -1.79, "optB88-vdW": -1.51, "RPBE": 0.32, "range": "2.11 eV, 166% of their mean size (0.33 eV without RPBE)", "signs": "differ, but only by RPBE's"}, "in_rev-vdW-DF2": {"bonded": "Al to 3 Ir; H to 1 Ir (×2)", "bonds_to_the_slab_Å": {"Al1–Ir(s)": [2.36, 2.42, 2.42], "H15–Ir(s)": [1.65], "H16–Ir(s)": [1.65]}, "own_bonds_Å": {"Al1–N6": 1.98, "C2–N6": 1.49, "N6–C7": 1.49, "N6–C11": 1.49, "Al1–H15": 2.01, "Al1–H16": 2.02}, "bader_charge_e": 1.62, "bader_charges_e": {"Al1": 2.15, "C2": 0.26, "N6": -1.17, "C7": 0.26, "C11": 0.28}, "work_function_eV": {"clean": 5.75, "with_it": 3.04}, "d_band_centre_of_the_bonded_atoms_when_clean_eV": -2.13, "largest_move_of_a_slab_atom_Å": 0.17, "wavenumbers_cm-1": "37 43 49 152 161 173 228 270 275 283 287 394 405 406 412 423 570 608 623 795 968 977 1037 1085 1086 1223 1224 1229 1395 1397 1425 1431 1432 1436 1453 1456 1463 1893 1908 2935 2937 2941 3017 3018 3018 3039 3040 3044", "poses_and_their_eV_above_it_on_the_structures_mesh": [["Al to 3 Ir; H to 1 Ir (×2)", 0.0], ["Al to 3 Ir; H to 1 Ir (×2)", 0.13]], "structure_Å": "Al1 0.00 0.00 1.80; C2 -1.47 0.55 4.13; H3 -1.64 0.46 5.22; H4 -2.29 0.08 3.58; H5 -1.42 1.61 3.85; N6 -0.19 -0.12 3.76; C7 -0.26 -1.57 4.11; H8 -1.09 -2.03 3.56; H9 -0.42 -1.68 5.20; H10 0.68 -2.06 3.82; C11 0.96 0.53 4.45; H12 0.83 0.45 5.54; H13 1.01 1.58 4.16; H14 1.89 0.03 4.15; H15 0.16 2.01 1.76; H16 1.83 -0.86 1.75; Ir(s) -1.36 -0.76 0.03; Ir(s) 1.57 -0.77 0.13; Ir(s) 0.11 1.76 0.13"}, "run_times": ["a search for a fragment's poses with the learned potential PET-MAD (112 atoms): 959 s on 16 vCPUs (AMD EPYC).", "relaxations with a learned potential, and not DFT (112 atoms): 30 s on one shared H100.", "rev-vdW-DF2 relaxation of a slab, 4 runs (96 to 112 atoms): 58 to 859 s each on 16 vCPUs (AMD EPYC, Intel Xeon).", "rev-vdW-DF2 single point on a slab, with a search for lower electronic states, 3 runs (96 to 112 atoms): 37 to 704 s each on 16 vCPUs (AMD EPYC).", "r²SCAN+rVV10 single point on a slab, with a search for lower electronic states, 2 runs (96 to 112 atoms): 276 to 942 s each on 16 vCPUs (AMD EPYC, Intel Xeon).", "optB88-vdW single point on a slab, with a search for lower electronic states, 2 runs (96 to 112 atoms): 70 to 99 s each on 16 vCPUs (AMD EPYC).", "RPBE single point on a slab, with a search for lower electronic states, 2 runs (96 to 112 atoms): 52 to 87 s each on 16 vCPUs (AMD EPYC, Intel Xeon).", "rev-vdW-DF2 force constants of an adsorbate by finite differences in the DFT code, 3 runs (112 atoms): 1,003 to 2,763 s each on 16 vCPUs (AMD EPYC, Intel Xeon)."]}